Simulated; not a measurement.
{"property": "core-level binding energies and their shifts (XPS)", "surface": "hydroxylated wurtzite ZnO(0001), with 5.6 bridging OH per nm²", "species": "Cl2 (chlorine), adsorbed whole. 1 of its Cl is bonded to 1 O of the surface. Within the slab 2 Zn–O bonds opened.", "structure_from": "r²SCAN+rVV10 in our DFT code relaxed it, after a search with a learned potential. It's the lowest structure found in which the adsorbate stays whole, but the search also met a lower product of a reaction. In that functional it lies at -1.21 eV from the clean slab and the free adsorbate.", "series": ["Core levels after adsorption of chlorinating gases on hydroxylated wurtzite ZnO(0001), with 5.6 bridging OH per nm², changing the gas", "Core levels after adsorption of Cl2 on hydroxylated (0001) faces of semiconductors, changing the compound", "Core levels after adsorption of Cl2 on hydroxylated crystalline oxides, changing the oxide"], "slab": "The slab was cut from the bulk crystal, with 4 bilayers, of which the lowest 2 are held. It has one OH for every two top Zn, at places that were sought with the learned potential PET-MAD and ranked in r²SCAN+rVV10. Its back has H on half of the O, which fills its bands. Here its cell has 12 H, 54 O, 48 Zn and 2 Cl in all, on 1.08 nm², which makes 0.92 of the added species per nm². The slab is undoped, so the field of the crystal's spontaneous polarisation isn't screened by carriers.", "definition": "A binding energy is the energy that takes one electron out of that atom's core shell, with the other electrons relaxed and the nuclei held, as in the main line of an X-ray photoelectron spectrum (XPS). It counts from the clean face's vacuum level, with the substrate's own lines held where they are on the clean face, as spectra are aligned in practice. A measured spectrum counts from the sample's Fermi level, and so lies several eV lower, so it's the distances between the lines here, the substrate's included, that compare with one. A shift is this line less the other, so that a positive one is a higher binding energy. Its initial-state part is the change in the depth of the shell's Kohn–Sham level without a hole, and its final-state part is the rest, which is negative where the hole is better screened. Satellites, multiplets and vibrations are left out.", "method": "Plane-wave PAW DFT in VASP 6.6.1, in r²SCAN, HSE06 and PBEsol, all on that one structure, with a cutoff of 450 eV, real-space projectors, Gaussian smearing of 0.05 eV, the Γ point, and the Coulomb kernel cut off across the vacuum. The PAW files are H, O, Zn and Cl_GW. Each energy is the difference of two self-consistent total energies, with and without the hole (ΔSCF). The hole is spherical and has no spin, and the rest of the core is frozen. The runs have no spin. The electron leaves the slab. Our own classical correction turns the thin slab, with a hole in every cell, into a thick solid with one hole. It treats the hole as a charge in a layered dielectric (after Komsa and Pasquarello, Phys. Rev. Lett. 110, 095505, 2013), whose permittivity is the slab's own answer to a field in r²SCAN. With a hole the bands' fillings are held, with few or no empty bands, so VASP's warnings of too few bands and of their order are expected. The energy is minimised until a step gains under 3 meV, or for at most 16 steps (twice, if those still gain over 30), in PBEsol from the ground state's orbitals, and then in each other functional from the last one's. That aims at the state which grows out of the ground state, though where the hole pulls an empty level down, electrons can drift into it. Charges are Bader's, from critic2, and count the hole's own. They're only a rough guide to a shift, since a hole makes its atom's basin swell, and the border between two atoms of one element moves easily. So a species' gain of Bader electrons overstates what the hole draws from the slab, most of all where its atom is bonded to the surface. A bond here is a distance within about 0.4 Å of the sum of two covalent radii.", "scale": "The calculation gives only differences, so each functional is made to match one measured line of each element, which no shift depends on: Cl 2p3/2 at 207.39 eV in HCl gas (as given by Beach, 1985); O 1s at 539.9 eV in H2O gas (as given by Ozaki et al., 2016); Zn 2p3/2 at 1021.8 eV from the Fermi level in zinc (as given by the X-Ray Data Booklet), with HSE06 made to match r²SCAN on ZnMe2 gas instead. ", "known_errors": "Our lab check was on OH, water and small molecules on oxides, half of them on TiO₂. r²SCAN missed 14 measured shifts between two lines of one element in one sample by 0.30 eV on average, or 11% of their mean size (HSE06 by 0.31 eV and PBEsol by 0.29 eV), and by 1.1 at most, and had the right sign in 14 of the 14 of 0.2 eV or more. It missed 4 distances between lines of unlike elements by 0.34 eV on average, or 0.16% (HSE06 by 0.26 eV and PBEsol by 0.53 eV), and by 0.5 at most. That met our own marks. It had no case like this one, with such a species on this sort of substrate, so these values' errors may be larger. The scale of Zn is set in a metallic crystal, and carries over to other materials less well. On such scales r²SCAN's binding energies of gases were off from measurements by -0.1 to +0.1 eV for Sn, -1.2 to -0.3 eV for Ti, -1.1 to -0.3 eV for Cr, +0.3 to +0.4 eV for Fe and +0.2 to +0.9 eV for Co (at most 0.3%), and no other element was tested. A distance between such a line and another element's has that error too, and shifts between like compounds should be surer. On the molecules by which we chose the PAW files, r²SCAN's shifts differed on average from those of all-electron PySCF, whose whole core relaxes, by 0.09 eV for Cl (3%; 7 molecules; 0.03 eV in the final-state part alone), 0.03 eV for O (2%; 8 molecules; 0.05 eV in the final-state part alone) and 0.14 eV for Zn (6%; 3 molecules; 0.29 eV in the final-state part alone). In tests on a few insulators and semiconductors, a line moved by 0.03 eV on average and 0.16 at most with the holes twice as far apart, at the same coverage (21 holes, in PBEsol); by 0.03 eV on average and 0.10 at most with a thicker slab (9 holes, in PBEsol); by 0.01 eV on average and 0.08 at most with a finer k-mesh (15 holes, in PBEsol); by 0.03 eV on average and 0.13 at most with a cutoff of 600 eV and exact projectors (9 holes, in r²SCAN). Between our thin slabs of one compound, the distance of the substrate's own lines from each other varies by up to about 0.4 eV (0.7 in SrTiO₃). No shift of a surface species from a free molecule was checked against measurements, and such a one also has the error of the face's vacuum level. The lines are for this coverage, and include the field of the species in the other cells. In three PBEsol tests outside metals, a quarter of the coverage moved a line by 0.14 to 0.37 eV, or 14 to 27% of the species' change to the vacuum level. A line also depends on its structure: bonds 0.02 Å shorter moved one molecule's Hf 4f by 0.22 eV.", "doubts_on_the_structure": ["It counts as whole, but has 1 Cl–Cl bond stretched by over 18%, and so has gone part of the way to a reaction."], "substrate": {"about": "Its own lines are of a hole on one atom near the clean slab's middle, which is only 5 Å under its outermost atoms, moved by their initial-state shifts to the mean of that element's atoms there.", "doubt": "This polar slab has a field of its own, which tilted the inner levels by about 0.14 eV a bilayer in a PBEsol test of one ending. That lowers the top's lines against the substrate's own by roughly 0.2 eV, which isn't taken out, and can be most of a shift.", "binding_energy_eV": {"Zn 2p3/2": {"r²SCAN": 1024.07, "HSE06": 1024.06, "PBEsol": 1024.09}, "O 1s": {"r²SCAN": 533.28, "HSE06": 533.11, "PBEsol": 533.52}}, "standard_deviation_of_those_atoms'_levels_in_r²SCAN_eV": {"Zn": 0.13, "O": 0.07}, "electronic_permittivity_in_the_slab's_middle_in_r²SCAN": 4.6, "change_of_the_vacuum_level_from_the_clean_face's_in_r²SCAN_eV": 0.76}, "lines": [{"line": "Cl 2p3/2", "atom": "Cl1", "which_is": "Cl in Cl2, bonded to Cl, and to O of the surface", "atoms_like_it_with_itself": 1, "bond_lengths_ang": {"Cl": [2.38], "surface O": [1.94]}, "height_over_the_clean_face's_outermost_heavy_atom_ang": 1.0, "rerun": "So r²SCAN and HSE06 were run again from r²SCAN's own ground state, which stops sooner, with less of that transfer, and those are the values here. Where a transfer is real, the first value may be the better one. PBEsol's correction for the images takes the new dipole too. At first r²SCAN gave 203.23 eV.", "doubt": "Its energy was slow to settle, probably as electrons drifted into a level that the hole pulls down. So every functional's value may include some or all of that transfer, and a measured line may be split, or lie higher. ", "binding_energy_eV": {"r²SCAN": 203.59, "HSE06": 203.92, "PBEsol": 203.5}, "shifts": [{"from": "free Cl2's Cl bonded to Cl", "eV": {"r²SCAN": -4.34, "HSE06": -3.97, "PBEsol": -4.41}, "initial-state_part_in_r²SCAN_eV": -1.38, "final-state_part_in_r²SCAN_eV": -2.96}], "in_r²SCAN": {"bader_charge_without_and_with_the_hole_e": [0.04, 0.32], "species'_gain_of_bader_electrons_with_the_hole": 0.62, "correction_for_the_hole's_images_already_included_eV": 2.89}}, {"line": "Cl 2p3/2", "atom": "Cl2", "which_is": "Cl in Cl2, bonded to Cl", "atoms_like_it_with_itself": 1, "bond_lengths_ang": {"Cl": [2.38]}, "height_over_the_clean_face's_outermost_heavy_atom_ang": 1.2, "doubt": "Its energy was slow to settle, probably as electrons drifted into a level that the hole pulls down. So every functional's value may include some or all of that transfer, and a measured line may be split, or lie higher. ", "binding_energy_eV": {"r²SCAN": 201.84, "HSE06": 201.89, "PBEsol": 201.94}, "shifts": [{"from": "free Cl2's Cl bonded to Cl", "eV": {"r²SCAN": -6.08, "HSE06": -6.01, "PBEsol": -5.97}, "initial-state_part_in_r²SCAN_eV": -3.18, "final-state_part_in_r²SCAN_eV": -2.9}], "in_r²SCAN": {"bader_charge_without_and_with_the_hole_e": [-0.46, 0.07], "species'_gain_of_bader_electrons_with_the_hole": 0.48, "correction_for_the_hole's_images_already_included_eV": 2.97}}, {"line": "O 1s", "atom": "O3", "which_is": "surface O bonded to H and Zn, and to Cl of the species", "atoms_like_it_with_itself": 1, "bond_lengths_ang": {"H": [0.97], "Zn": [2.09], "species Cl": [1.94]}, "height_over_the_clean_face's_outermost_heavy_atom_ang": 0.6, "rerun": "So r²SCAN and HSE06 were run again from r²SCAN's own ground state, which stops sooner, with less of that transfer, and those are the values here. Where a transfer is real, the first value may be the better one. PBEsol's correction for the images takes the new dipole too. At first r²SCAN gave 535.47 eV.", "doubt": "Its energy was slow to settle, probably as electrons drifted into a level that the hole pulls down. So every functional's value may include some or all of that transfer, and a measured line may be split, or lie higher. ", "binding_energy_eV": {"r²SCAN": 535.63, "HSE06": 535.61, "PBEsol": 535.61}, "shifts": [{"from": "the substrate's own line", "eV": {"r²SCAN": 2.36, "HSE06": 2.5, "PBEsol": 2.08}, "initial-state_part_in_r²SCAN_eV": 2.13, "final-state_part_in_r²SCAN_eV": 0.23}], "in_r²SCAN": {"bader_charge_without_and_with_the_hole_e": [-1.0, -0.71], "correction_for_the_hole's_images_already_included_eV": 3.02}}, {"line": "Zn 2p3/2", "atom": "Zn4", "which_is": "surface Zn bonded to 4 O", "atoms_like_it_with_itself": 2, "bond_lengths_ang": {"O": [1.97, 1.98, 2.03, 2.21]}, "height_over_the_clean_face's_outermost_heavy_atom_ang": -1.3, "binding_energy_eV": {"r²SCAN": 1024.7, "HSE06": 1024.77, "PBEsol": 1024.58}, "shifts": [{"from": "the substrate's own line", "eV": {"r²SCAN": 0.63, "HSE06": 0.71, "PBEsol": 0.5}, "initial-state_part_in_r²SCAN_eV": 0.39, "final-state_part_in_r²SCAN_eV": 0.24}], "in_r²SCAN": {"bader_charge_without_and_with_the_hole_e": [1.3, 1.87], "correction_for_the_hole's_images_already_included_eV": 2.82}}], "agreement_of_the_functionals": {"shifts_whose_sign_they_agree_on": 4, "shifts_whose_sign_they_disagree_on": 0, "their_mean_span": "0.29 eV, or 9% of the shifts' mean size"}, "clean_face's_top_atoms'_binding_energies_in_r²SCAN_eV": ["O bonded to H and 3 Zn, 0.0 Å deep: 534.63", "Zn bonded to 5 O, 1.1 Å deep: 1024.53", "Zn bonded to 4 O, 1.4 Å deep: 1024.38", "O bonded to 4 Zn, 1.7 Å deep: 533.29", "O bonded to 4 Zn, 2.1 Å deep: 533.06"], "structure": {"about": "In Å, with z along the outward normal. The atoms with lines are numbered, and the rest of the species and the slab's nearest atoms follow.", "cell_ang": [[11.174, 0.0, 0.0], [-5.587, 9.677, 0.0], [0.0, 0.0, 22.0]], "atoms": ["Cl1 0.00 0.00 0.00", "Cl2 2.33 0.43 0.20", "O3 -1.88 -0.31 -0.34", "Zn4 0.61 1.57 -2.21", "H -2.29 0.40 0.17", "O -1.20 1.42 -2.97", "O 1.66 3.16 -2.74", "O 1.53 -0.16 -2.73", "Zn -2.19 -0.14 -2.40", "O -0.43 3.10 -0.99", "Zn 3.47 -0.11 -2.16", "H -0.44 3.01 -0.03", "H 5.10 -0.12 0.03", "Zn 0.59 -1.86 -2.25", "Zn -2.03 3.08 -2.33", "O -1.21 -1.68 -3.01", "Zn 1.62 3.11 -4.74", "H -0.50 -3.11 -0.05", "Zn 0.52 4.74 -2.07", "O 5.26 -0.12 -0.91", "O 0.70 1.48 -5.41", "Zn 1.60 -0.15 -4.72", "Zn -1.21 1.47 -4.93", "O -4.06 -0.13 -2.80", "Zn 3.56 3.13 -2.32", "O -0.41 -3.28 -0.99"]}, "run_times": ["the ground state of a slab in VASP, in PBEsol and then r²SCAN and then HSE06, with its answer to a field (116 atoms): 1,782 s on 16 vCPUs (Intel Xeon).", "a core hole of a slab in VASP, in PBEsol and then r²SCAN and then HSE06, 4 runs (116 atoms): 1,327 to 2,169 s each on 16 vCPUs (AMD EPYC).", "a core hole of a slab in VASP, in r²SCAN and then HSE06, 2 runs (116 atoms): 1,529 to 2,195 s each on 16 vCPUs (AMD EPYC, Intel Xeon)."]}